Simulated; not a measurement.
{"formula": "Sr3Al2O6", "space_group": "I4/mmm", "property": "effective masses", "method": {"name": "r²SCAN without spin–orbit coupling or phonons, as the bare bands' conductivity masses, averaged over each edge's carriers at 300 K", "program": "The DFT code and BoltzTraP2 26.3.1", "known_error": "In our tests against HSE06 with spin–orbit coupling, r²SCAN's mean masses were 8% off for the electrons of 12 semiconductors and 13% off for the holes of nine, which were mostly too light."}, "notes": ["A carrier's mass is the harmonic mean over directions.", "The distance to the next band is the least at one k-point, among the states within 0.1 eV of the edge.", "Values are capped at 50 mₑ. A heavier mass is only rough, and the interpolation's noise can make it far too light.", "Coordinates of k are in the reciprocal axes of the conventional cell.", "The remaining notes are on the crystal's structure and ground state.", "The gap in r²SCAN is typically 20 to 30% too narrow, by our tests."], "values": {"electron_mass_mₑ": 0.68, "electron_masses_by_direction_mₑ": {"in the ab plane": 0.55, "along c": 1.3}, "electron_density_of_states_mass_mₑ": 0.69, "effective_density_of_conduction_states_at_300_K_per_cm3": 1.4e+19, "conduction_bottom_at": "Γ", "distance_to_the_next_conduction_band_eV": 1.66, "hole_mass_mₑ": 1.1, "hole_masses_by_direction_mₑ": {"in the ab plane": 0.77, "along c": "over 50"}, "hole_density_of_states_mass_mₑ": 2.2, "effective_density_of_valence_states_at_300_K_per_cm3": 8.1e+19, "valence_top_at": "zone-boundary point k = (0.5, 0.5, 0.5)", "distance_to_the_next_valence_band_eV": 0.07}, "structure": {"cell": {"a": 3.75, "c": 20.174}, "sites": [["Sr", "2a", 0, 0, 0], ["Sr", "4e", 0, 0, 0.1826], ["Al", "4e", 0, 0, 0.396], ["O", "4e", 0, 0, 0.307], ["O", "8g", 0, 0.5, 0.0858]], "relaxed_in": "r²SCAN", "starting_structure": "a calculated one from the Alexandria database"}, "ground_state": {"method": "r²SCAN", "program": "dft", "energy_above_hull_meV_per_atom": 42, "magnetic_order": "none"}, "notes_on_the_results": {"notes": ["Holes, whose edge lies at the zone-boundary point k = (0.5, 0.5, 0.5): 0.77 mₑ in the ab plane and 30000 along c, with a harmonic mean of 1.15. Their density-of-states mass, with all bands and valleys, is 2.19 mₑ. At the edge's own wavevector, the next band lies 0.11 eV lower. Among the states within 0.1 eV of the edge, that vertical distance falls to about 0.07 eV."]}, "run_times": {"this_property": ["r²SCAN single point with band energies, 3 runs (11 atoms, 72 k-points): from 4 s (bands at 51 k-points) to 16 s (bands at 123 k-points) on 4 vCPUs (AMD EPYC), summing to 29 s.", "r²SCAN single point with band energies, 2 runs (11 atoms, 72 k-points, bands at 320 k-points): 6 to 7 s each on 16 vCPUs (AMD EPYC).", "BoltzTraP2, band interpolation and Boltzmann transport (11 atoms, 3 bands, 283 irreducible k-points): 5 s on 4 vCPUs (AMD EPYC).", "Together these used 5.7 vCPU-minutes."]}}